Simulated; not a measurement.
{"formula": "LiNbFeSi", "space_group": "F-43m", "property": "Bader charges", "method": {"name": "r²SCAN, with Bader's analysis of the density", "program": "our DFT code", "known_error": "In our tests on over 100 crystals, our DFT code's and VASP's mean charges of an element differed by 0.01 e in the median, and by about 0.3 e at most, in perchlorates, where our DFT code's match a calculation with all the electrons."}, "notes": ["A Bader charge is not an oxidation state: in a salt it's usually smaller, and in an alloy it also counts how the atoms share the space.", "Our own script averages the atoms' charges, and gives any maximum of the density on a bond between two like atoms of a non-metal or metalloid to those atoms.", "The remaining notes are on the crystal's structure and ground state.", "r²SCAN puts the magnetic metals Cr, Fe and Co too low in energy beside many of their compounds, so one that has been made can seem unstable, most of all where that element is among its competing phases.", "In an intermetallic compound, boride, carbide or silicide of a transition metal, the gap in r²SCAN can be too wide as well as too narrow."], "values": {"mean_charges_e": {"Li": 0.81, "Nb": 0.88, "Fe": -0.88, "Si": -0.81}, "mean_basin_volumes_Å3": {"Li": 2.7, "Nb": 14.5, "Fe": 14.2, "Si": 17.2}}, "structure": {"cell": {"a": 5.789}, "sites": [["Li", "4a", 0, 0, 0], ["Nb", "4c", 0.25, 0.25, 0.25], ["Fe", "4b", 0.5, 0.5, 0.5], ["Si", "4d", 0.75, 0.75, 0.75]], "relaxed_in": "r²SCAN", "starting_structure": "a calculated one from the Open Quantum Materials Database"}, "ground_state": {"method": "r²SCAN", "program": "our DFT code", "energy_above_hull_meV_per_atom": 97, "magnetic_order": "none"}, "run_times": {"this_property": ["Our DFT code, r²SCAN single point with Bader charges (4 atoms, 9×9×9 k-mesh): 18 s on 4 vCPUs (Intel Xeon)."]}}